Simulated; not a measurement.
{"formula": "RuAs2", "space_group": "Pnnm", "property": "relaxed structure and ground state", "method": {"name": "vdW-DF3-opt2", "program": "VASP 6.6.1", "in_general": "The crystal is relaxed with density functional theory in VASP, a plane-wave PAW code, using vdW-DF3-opt2, a nonlocal van der Waals functional, with spin. DFT starts from a learned potential's guess (PET-MAD or PET-OMat) where that lies near the starting structure, and from the starting structure too where the guess goes far. A few collinear magnetic orders are tried wherever a moment survives, and the relaxation keeps the starting symmetry unless such an order lowers it. All this is at 0 K, for perfectly ordered crystals, without zero-point energy, spin–orbit coupling or a Hubbard U. VASP gives the energies, forces and stresses, and our own optimiser moves the atoms and the cell, with the stress corrected for the finite cutoff."}, "structure": {"cell": {"a": 5.457, "b": 6.211, "c": 2.996}, "sites": [["Ru", "2a", 0, 0, 0], ["As", "4g", 0.1709, 0.3654, 0]], "relaxed_in": "vdW-DF3-opt2", "starting_structure": "a measured one from the Crystallography Open Database", "before_relaxation": {"space_group": "Pnnm", "cell": {"a": 5.428, "b": 6.183, "c": 2.968}, "sites": [["Ru", "2a", 0, 0, 0], ["As", "4g", 0.17, 0.3666, 0]]}}, "values": {"volume_Å3_per_atom": 16.92, "density_g_per_cm3": 8.21, "formation_energy_eV_per_atom": -0.373, "band_gap_eV": 0.44, "least_direct_gap_eV": 0.78, "magnetic_order": "none"}, "measured": ["Measured at an unlisted temperature: a = 5.428 Å, b = 6.183 Å and c = 2.968 Å (Acta Chemica Scandinavica A 31, 253, 1977; COD 9009914). The relaxed volume is 1.9% larger. In the measured cell, the relaxed fractional coordinates put every atom within 0.01 Å of its measured place."], "notes_on_the_results": {"notes": ["Relaxed RuAs₂: space group Pnnm, 6 atoms in the primitive cell, 16.92 Å³ per atom, 8.21 g/cm³", "Neighbours: Ru has 6 As (2 at 2.45 and 4 at 2.48 Å) and 2 Ru at 3.00 Å [RuAs₆ octahedron, angles 74 to 106°]. As has 3 Ru (1 at 2.45 and 2 at 2.48 Å) and 1 As at 2.50 Å.", "Formation energy: −0.373 eV per atom, from hcp Ru (space group P6_3/mmc) and grey As (space group R-3m).", "Magnetism: no moments survive from a start with parallel spins.", "Band gap (vdW-DF3-opt2): 0.44 eV, indirect, from a point near k = (0.5, 0.5, 0.16) to a point near k = (0, 0, 0.25). The least direct gap is 0.78 eV, at a point near k = (0, 0.25, 0.26). Here k is in the reciprocal axes of the conventional cell."]}, "run_times": {"this_calculation": ["VASP, vdW-DF3-opt2 single point, 3 runs (6 atoms): from 28 s (54 k-points, spin-polarised, light settings) to 51 s (256 k-points) on 16 vCPUs, summing to 2.0 min.", "The learned potential PET-OMat, finite-difference Hessian to precondition DFT's relaxation, 2 runs (6 atoms): 7 s each on 4 vCPUs (Intel Xeon).", "VASP, vdW-DF3-opt2 relaxation, 2 runs (6 atoms, 3 steps): 49 s (200 k-points) and 89 s (108 k-points) on 16 vCPUs.", "VASP, vdW-DF3-opt2 single point with band energies (6 atoms, 200 k-points, bands at 313 k-points): 2.2 min on 16 vCPUs (Intel Xeon).", "Together these used 1.8 vCPU-hours."]}}